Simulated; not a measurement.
{"formula": "Pd5Au2Ga", "space_group": "I4/mmm", "property": "plasma frequency and Fermi velocity", "method": {"name": "r²SCAN", "program": "The DFT code and BoltzTraP2 26.3.1", "known_error": "In our tests on 28 metals, its plasma frequencies missed the measured ones by 13% in the median and were mostly too high, most of all in the magnets Fe and FeSn, at 1.7 and 2.6 times the measured."}, "notes": ["BoltzTraP2 interpolated the bands from 7560 irreducible k-points. The sums over the Fermi surface are at 300 K, without spin–orbit coupling. The plasma frequency is Drude's, unscreened. All electrons are taken to have one mean free path λ, which isn't calculated. Correlations that make electrons heavier are left out.", "These are the figures of the magnetic order that is given, and can change much with that order."], "caution": "The crystal's structure or ground state is in some doubt; see the notes after the results.", "structure": {"cell": {"a": 4.028, "c": 15.187}, "sites": [["Pd", "2a", 0, 0, 0], ["Pd", "8g", 0, 0.5, 0.1173], ["Au", "4e", 0, 0, 0.2498], ["Ga", "2b", 0, 0, 0.5]], "relaxed_in": "r²SCAN", "starting_structure": "a calculated one from the Alexandria database"}, "values": {"plasma_frequency_eV": 3.98, "rms_fermi_velocity_1e5_m_per_s": 3.55, "resistivity_times_mean_free_path_1e-16_ohm_m2": 16.1, "lowest_plasma_frequency_eV": 3.48, "highest_plasma_frequency_eV": 4.21, "resistivity_times_mean_free_path_along_best_axis_1e-16_ohm_m2": 13.9, "resistivity_times_mean_free_path_along_worst_axis_1e-16_ohm_m2": 23.6, "spin_polarisation_of_current_percent": 5}, "ground_state": {"method": "r²SCAN", "program": "dft", "energy_above_hull_meV_per_atom": 16, "magnetic_order": "ferromagnetic", "kind_of_order_is_decided_in_this_method": false}, "notes_on_the_results": {"notes": ["The plasma frequency is 4.21 eV in the ab plane and 3.48 along c, with a root mean square of 3.98.", "The resistivity times λ is 13.9 × 10⁻¹⁶ Ω m² in the ab plane and 23.6 along c, with a harmonic mean of 16.1.", "The mean plasma frequency is 2.89 eV for the majority spin and 2.74 eV for the minority spin, which add in squares. In these sums the two spins have 0.18 and 0.56 states per eV and atom, with root-mean-square velocities of 5.20 and 2.81 × 10⁵ m/s. With one relaxation time, the current's spin polarisation is 5%, in favour of the majority spin.", "The remaining notes are on the crystal's structure and ground state.", "The magnetic order is undecided, since the lowest states are too close to rank with confidence. DFT often gives a metal weak moments that the real one lacks, so this one's may not be real.", "The moments vanish in a run with spin–orbit coupling, so the magnetic order that is given may exist only without it."]}, "run_times": {"this_property": ["r²SCAN single point with band energies, 29 runs (8 atoms, 800 k-points, spin-polarised): from 11 s (bands at 65 k-points) to 34 s (bands at 320 k-points) on 16 vCPUs (AMD EPYC), summing to 12 min.", "BoltzTraP2, band interpolation and Boltzmann transport, 5 runs (8 atoms): from 8 s (15 bands, 65 irreducible k-points) to 58 s (16 bands, 2,669 irreducible k-points) on 4 vCPUs (Intel Xeon), summing to 1.9 min.", "BoltzTraP2, band interpolation and Boltzmann transport (8 atoms, 16 bands, 7,560 irreducible k-points): 4.6 min on 32 vCPUs (AMD EPYC).", "Together these used 5.8 vCPU-hours."]}}